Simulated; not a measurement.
{"formula": "Rb2NaAl3F12", "space_group": "P2_1/m", "property": "effective masses", "method": {"name": "r²SCAN without spin–orbit coupling or phonons, as the bare bands' conductivity masses, averaged over each edge's carriers at 300 K", "program": "The DFT code and BoltzTraP2 26.3.1", "known_error": "We have no test on bands as narrow as its holes', whose masses depend strongly on the functional, and whose real carriers often hop as small polarons, while in our tests the electrons' masses of 12 semiconductors were 8% off HSE06's."}, "notes": ["A carrier's mass is the harmonic mean over directions.", "The distance to the next band is the least at one k-point, among the states within 0.1 eV of the edge.", "A density-of-states mass gives the effective density of states at 300 K, and can lie under the conductivity mass where a band isn't parabolic.", "Values are capped at 50 mₑ. A heavier mass is only rough, and the interpolation's noise can make it far too light.", "Coordinates of k are in the reciprocal axes of the conventional cell.", "The remaining notes are on the crystal's structure and ground state.", "The gap of a halide in r²SCAN is typically 25 to 35% too narrow, by our tests."], "structure": {"cell": {"a": 7.081, "b": 6.982, "c": 9.822, "beta": 90.88}, "sites": [["Rb", "2e", 0.0041, 0.25, 0.3858], ["Rb", "2e", 0.5254, 0.25, 0.1399], ["Na", "2e", 0.2143, 0.25, 0.7446], ["Al", "2a", 0, 0, 0], ["Al", "2d", 0.5, 0, 0.5], ["Al", "2e", 0.7054, 0.25, 0.7741], ["F", "2e", 0.0787, 0.25, 0.0054], ["F", "2e", 0.4906, 0.25, 0.8622], ["F", "2e", 0.5139, 0.25, 0.4438], ["F", "2e", 0.9117, 0.25, 0.6797], ["F", "4f", 0.1368, 0.5343, 0.8546], ["F", "4f", 0.2052, 0.564, 0.109], ["F", "4f", 0.2751, 0.0407, 0.5674], ["F", "4f", 0.3918, 0.5583, 0.3345]], "relaxed_in": "r²SCAN", "starting_structure": "a measured one from the Crystallography Open Database"}, "values": {"electron_mass_mₑ": 0.54, "electron_masses_by_direction_mₑ": {"at 12° from [101]": 0.55, "across that direction": 0.54}, "electron_density_of_states_mass_mₑ": 0.54, "effective_density_of_conduction_states_at_300_K_per_cm3": 9.9e+18, "conduction_bottom_at": "Γ", "distance_to_the_next_conduction_band_eV": 1.46, "hole_mass_mₑ": 29, "hole_masses_by_direction_mₑ": {"along b": 20, "at 22° from the normal to the bc plane": 28, "at 13° from [10−1]": "over 50"}, "hole_density_of_states_mass_mₑ": 22, "effective_density_of_valence_states_at_300_K_per_cm3": 2.6e+21, "valence_top_at": "near k = (0, 0.19, 0)", "distance_to_the_next_valence_band_eV": 0.0}, "ground_state": {"method": "r²SCAN", "program": "dft", "energy_above_hull_meV_per_atom": 0, "magnetic_order": "none"}, "notes_on_the_results": {"notes": ["The valence band comes within 0.02 eV of its top at Γ too.", "Holes, whose edge lies at a point near k = (0, 0.19, 0): 20.1 mₑ along b, 28.4 at 22° from the normal to the bc plane and 51 at 13° from [10−1], with a harmonic mean of 28.8. Their band comes within 0.02 eV of that edge at Γ, where the gap counts as direct. Their density-of-states mass, with all bands and valleys, is 22.3 mₑ. At the edge's own wavevector, the next band lies 0.06 eV lower. Among the states within 0.1 eV of the edge, that vertical distance falls to zero."]}, "run_times": {"this_property": ["r²SCAN single point with band energies, 5 runs (36 atoms, 24 k-points): from 19 s (bands at 39 k-points) to 50 s (bands at 320 k-points) on 16 vCPUs (AMD EPYC), summing to 2.8 min.", "r²SCAN single point with band energies (36 atoms, 24 k-points, bands at 1 k-point): 18 s on 4 vCPUs (AMD EPYC).", "BoltzTraP2, band interpolation and Boltzmann transport (36 atoms, 18 bands, 329 irreducible k-points): 5 s on 4 vCPUs (Intel Xeon).", "Together these used 46 vCPU-minutes."]}}